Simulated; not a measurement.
{"formula": "SrNi2P2", "space_group": "P4/nmm", "property": "Bader charges", "method": {"name": "r²SCAN, with Bader's analysis of the density", "program": "our DFT code", "known_error": "In our tests on over 100 crystals, our DFT code's and VASP's mean charges of an element differed by 0.01 e in the median, and by about 0.3 e at most, in perchlorates, where our DFT code's match a calculation with all the electrons."}, "notes": ["Sites are numbered by element in the order of the structure's list, and are given only where an element's atoms differ by 0.05 e or more.", "A Bader charge is not an oxidation state: in a salt it's usually smaller, and in an alloy it also counts how the atoms share the space.", "Our own script averages the atoms' charges, and gives any maximum of the density on a bond between two like atoms of a non-metal or metalloid to those atoms.", "Electrons between the atoms, as in an electride, count as an atom's unless the density has a maximum there."], "caution": "The crystal's structure or ground state is in some doubt; see the notes after the results.", "structure": {"origin_choice": 2, "cell": {"a": 4.053, "c": 9.412}, "sites": [["Sr", "2c", 0.25, 0.25, 0.2521], ["Ni", "2a", 0.75, 0.25, 0], ["Ni", "2c", 0.25, 0.25, 0.6098], ["P", "2b", 0.75, 0.25, 0.5], ["P", "2c", 0.25, 0.25, 0.8754]], "relaxed_in": "r²SCAN", "starting_structure": "a calculated one from the Alexandria database"}, "values": {"mean_charges_e": {"Sr": 1.36, "Ni": 0.02, "P": -0.7}, "charges_of_unlike_sites_e": {"Ni1": 0.07, "Ni2": -0.04, "P1": -0.51, "P2": -0.88}, "mean_basin_volumes_Å3": {"Sr": 16.0, "Ni": 12.6, "P": 18.1}}, "ground_state": {"method": "r²SCAN", "program": "our DFT code", "energy_above_hull_meV_per_atom": 63, "magnetic_order": "none"}, "notes_on_the_results": {"notes": ["The remaining notes are on the crystal's structure and ground state.", "The crystal lies 63 meV per atom above another structure of this formula, one built by analogy with a form of SrFe₂P₂, in space group I4/mmm.", "Another structure of this formula, one from the Materials Project in space group Immm, lies 55 meV per atom below the crystal."]}, "run_times": {"this_property": ["Our DFT code, r²SCAN single point with Bader charges (10 atoms, 576 k-points): 18 s on 4 vCPUs (AMD EPYC)."]}}